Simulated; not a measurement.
{"formula": "CrP4O12", "space_group": "C2/c", "property": "dielectric response", "method": {"name": "PBEsol+U (U = 2.8 eV on Cr) perturbation theory, at 0 K, in its magnetic order", "program": "dft", "known_error": "In our tests of PBEsol on magnetic insulators, nearly all with a U, the electronic permittivity was typically 17% above the measured one (17 crystals, whose mean errors ran from 5 to 40%), and the static one typically 15% off, mostly too high, and at worst by about 43% (19, many measured at room temperature)."}, "notes": ["The remaining notes are on the crystal's structure and ground state.", "r²SCAN+U can choose the wrong magnetic order, or give one to a crystal that really has none."], "caution": "Some of these results are doubtful; see the notes after them.", "structure": {"cell": {"a": 9.275, "b": 13.602, "c": 7.417, "beta": 112.25}, "sites": [["Cr", "4e", 0, 0.1335, 0.25], ["P", "8f", 0.0565, 0.3349, 0.0975], ["P", "8f", 0.1364, 0.078, 0.6966], ["O", "4e", 0, 0.3909, 0.25], ["O", "4e", 0, 0.8753, 0.25], ["O", "8f", 0.059, 0.3435, 0.6005], ["O", "8f", 0.1208, 0.0316, 0.1856], ["O", "8f", 0.1122, 0.2326, 0.1805], ["O", "8f", 0.1438, 0.1269, 0.5188], ["O", "8f", 0.2131, 0.3939, 0.123]], "relaxed_in": "r²SCAN+U (U = 1 eV on Cr)", "starting_structure": "a calculated one from the Alexandria database"}, "values": {"static_permittivity": null, "electronic_permittivity": null, "ionic_permittivity": null, "refractive_index": null, "principal_refractive_indices": null, "birefringence": null, "reflectance_below_the_gap": null, "electronic_polarisability_Å3_per_formula_unit": null, "static_permittivity_tensor": null, "electronic_permittivity_tensor": null, "born_charges_e": null, "infrared_active_frequencies_cm-1": null, "permittivity_that_each_adds": null, "other_optical_frequencies_cm-1": null, "highest_polar_longitudinal_frequency_cm-1": null}, "ground_state": {"method": "r²SCAN+U", "program": "dft", "energy_above_hull_meV_per_atom": 74, "magnetic_order": "ferromagnetic"}, "notes_on_the_results": {"notes": ["In r²SCAN+U the gap is under 0.3 eV, so the crystal was relaxed again in PBEsol+U, with a U of 2.8 eV on Cr. These results are for that crystal, and the structure that is given is the one from which it began. The new cell is 2.9% larger, and its gap on the k-mesh is 0.16 eV.", "The numbers that follow are only as calculated, and are too unsure to count as results. In PBEsol+U the least direct gap is only 0.17 eV, under our limit of 0.3 eV, below which the response to a field may not be converged.", "The k-mesh may be coarse for the vibrations. It wasn't refined further, since a small error in their forces would change the static permittivity by under 4%.", "Electronic permittivity ε∞, with the ions held: 8.22 along b, and from 3.86 to 8.42 in the plane of a and c, with a mean of 6.83. Well below the gap and above the vibrations, the mean gives a refractive index of 2.614, and the birefringence is 0.935. The least direct gap is only 0.17 eV in PBEsol+U, whose gaps are usually too narrow, so the electronic permittivity and the figures that grow with it may be too large. In our tests r²SCAN's ε∞ was 7% above measurement in GaAs, but 29% in Cu₂O, whose band edge has d states.", "Born charges in e, as means over directions, with their range over an element's sites: Cr +3.45, P +2.59 to +4.44, O −2.14 to −0.67.", "Static permittivity, with the ions free and the cell held: 12.1 along b, and from 7.64 to 12.0 in the plane of a and c, with a mean of 10.6. Of the 3.77 that the ions add to the mean permittivity, 0.47 comes from the vibration at 44 cm⁻¹ (kinetic energy 77% O and 17% P), 0.32 from that at 419 cm⁻¹ (71% O and 28% P) and 0.30 from that at 330 cm⁻¹ (65% O and 27% Cr). The polar vibrations' mean frequency, weighted by what each adds and taken over inverse squares, is 116 cm⁻¹.", "Optical vibrations at Γ, without the longitudinal shift, run from 39 to 1229 cm⁻¹, and number 99. The lowest optical vibration's kinetic energy is 74% O and 24% P, and the highest one's 64% O and 36% P. With the field that a long polar wave brings, the highest frequency in any direction is 1232 cm⁻¹.", "The remaining notes are on the crystal's structure and ground state.", "In our tests on oxides of tetravalent or pentavalent Cr, so narrow a gap in r²SCAN with a U was typically a quarter of HSE06's. So it may be several times too narrow, though the only one that we could set against measurement was too wide."]}, "run_times": {"this_property": ["PBEsol+U single point, 6 runs (34 atoms, 3×3×3 k-mesh, spin-polarised): 39 to 84 s each on 4 vCPUs (Intel Xeon), summing to 5.5 min.", "PBEsol+U single point, 2 runs (34 atoms, spin-polarised): 26 s (96 k-points) and 28 s (128 k-points) on 16 vCPUs (Intel Xeon).", "PBEsol+U search for the lowest filling of the orbitals (34 atoms, 8 k-points, spin-polarised, light settings): 3.9 min on 4 vCPUs (Intel Xeon).", "PBEsol+U relaxation (34 atoms, 48 k-points, spin-polarised, 8 steps): 46 s on 16 vCPUs (Intel Xeon).", "PBEsol+U single point with band energies, 2 runs (34 atoms, 96 k-points, spin-polarised): 33 s (bands at 24 k-points) and 56 s (bands at 98 k-points) on 16 vCPUs (Intel Xeon).", "PBEsol+U DFPT Γ-point phonons, permittivity and Born charges with their ground state (34 atoms, 96 k-points, further k-points of its own for the field's response, spin-polarised): 26 min on 16 vCPUs (Intel Xeon).", "Together these used 8.5 vCPU-hours."]}}